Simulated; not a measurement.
{"formula": "Mn2TaGa", "space_group": "P4/mmm", "property": "orbital make-up of the electronic states", "method": {"name": "r²SCAN, with Löwdin's projections of the states", "program": "our DFT code", "known_error": "In our tests on 61 crystals, our DFT code and VASP agreed within 0.05 eV on a centre and 1 point on a share nine times in ten, but another choice of orbitals often changes a share by 10 to 60% of itself, and typically moves a centre by 0.1 eV, or by 0.3 for an early metal's d and 0.7 for a metal's p."}, "notes": ["Our DFT code projects the states on free atoms' orbitals, made orthogonal by Löwdin's method, and our own script averages over energy, so counts and shares are approximate.", "A shell's centre is the mean energy of the middle 80% of its filled states, over all its element's atoms, and its marks are the means around their 10% and 90% points. Its count includes its share of the bonds, so a formally empty shell has one too.", "Energies are from the Fermi level, and states are counted down to −12 eV, or −17 for Ta 5d, Ga 4s and Ga 4p. A shell may have gaps between its marks, so its centre is a mean and needn't be a level. Weight in a distant band can pull a mark far out, and the centre too.", "Densities of states are of both spins, and are converged to about 5%, except beside narrow peaks and in dips. Those at the Fermi level are averaged over about 0.1 eV, so beside a steep edge they take in its tail.", "The rest of the states lies in shells that aren't named, such as most elements' outer s, or in no orbital, as between the atoms. Most metals' empty p shells aren't projected on, so their neighbours' counts and shares take in part of that weight.", "These states are calculated without spin–orbit coupling, which would split Ta 5d.", "The remaining notes are on the crystal's structure and ground state.", "The magnetic orders were compared without spin–orbit coupling, which is strong on Ta, and can change which is lowest.", "r²SCAN can give a metal moments that are too large, or that the real one lacks, and can choose the wrong order.", "r²SCAN's large moments on Mn made several metals' volumes over 5% too large in our tests."], "structure": {"cell": {"a": 3.244, "c": 5.596}, "sites": [["Mn", "2g", 0, 0, 0.2541], ["Ta", "1c", 0.5, 0.5, 0], ["Ga", "1d", 0.5, 0.5, 0.5]], "relaxed_in": "r²SCAN", "starting_structure": "a calculated one from the Alexandria database"}, "values": {"filled_shells": {"Mn 3d": {"electrons_per_atom": 5.7, "centre_eV": -2.84, "lower_mark_eV": -4.4, "upper_mark_eV": -1.1}, "Ta 5d": {"electrons_per_atom": 4.1, "centre_eV": -2.69, "lower_mark_eV": -4.9, "upper_mark_eV": -1.0}, "Ga 4s": {"electrons_per_atom": 1.2, "centre_eV": -7.45, "lower_mark_eV": -9.7, "upper_mark_eV": -3.2}, "Ga 4p": {"electrons_per_atom": 2.6, "centre_eV": -3.72, "lower_mark_eV": -7.3, "upper_mark_eV": -1.0}}, "states_at_the_fermi_level_per_eV_per_atom": 0.58, "mean_states_per_eV_per_atom_in_ranges_from_the_fermi_level": {"−1.5 to 0 eV": 0.58, "−0.3 to 0 eV": 0.47, "0 to 0.3 eV": 0.63, "0 to 1.5 eV": 0.93}, "shares_at_the_fermi_level_percent": {"Mn 3d": 66, "Ta 5d": 15, "Ga 4p": 12, "Ga 4s": 1, "the rest": 7}, "states_at_the_fermi_level_per_eV_per_atom_of_its_element": {"Mn 3d": 0.77, "Ta 5d": 0.35, "Ga 4s": 0.026, "Ga 4p": 0.27}}, "ground_state": {"method": "r²SCAN", "program": "our DFT code", "energy_above_hull_meV_per_atom": 62, "magnetic_order": "antiferromagnetic"}, "notes_on_the_results": {"notes": ["Within 1.5 eV of the Fermi level the density of states, per eV and atom and averaged over about 0.1 eV, is highest (1.44) at +0.95 eV. Within 1.5 eV of the Fermi level it is lowest (0.31) at −0.35 eV."]}, "run_times": {"this_property": ["Our DFT code, r²SCAN single point with density of states (8 atoms, 484 k-points, 2,400-point k-mesh for the density of states, spin-polarised): 28 s on 16 vCPUs (Intel Xeon)."]}}